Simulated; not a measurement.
{"formula": "Ca6Au2N", "space_group": "P2_1/c", "property": "plasma frequency and Fermi velocity", "method": {"name": "r²SCAN", "program": "The DFT code and BoltzTraP2 26.3.1", "known_error": "In our tests on 28 metals, its plasma frequencies missed the measured ones by 13% in the median and were mostly too high, most of all in the magnets Fe and FeSn, at 1.7 and 2.6 times the measured."}, "notes": ["BoltzTraP2 interpolated the bands from 885 irreducible k-points. The sums over the Fermi surface are at 300 K, without spin–orbit coupling. The plasma frequency is Drude's, unscreened. All electrons are taken to have one mean free path λ, which isn't calculated. Correlations that make electrons heavier are left out."], "values": {"plasma_frequency_eV": 2.48, "rms_fermi_velocity_1e5_m_per_s": 3.88, "resistivity_times_mean_free_path_1e-16_ohm_m2": 33.4, "lowest_plasma_frequency_eV": 2.28, "highest_plasma_frequency_eV": 2.58, "resistivity_times_mean_free_path_along_best_axis_1e-16_ohm_m2": 31.1, "resistivity_times_mean_free_path_along_worst_axis_1e-16_ohm_m2": 38.8}, "structure": {"cell": {"a": 6.834, "b": 7.475, "c": 11.664, "beta": 124.29}, "sites": [["Ca", "4e", 0.1279, 0.0295, 0.2366], ["Ca", "4e", 0.2118, 0.7134, 0.0544], ["Ca", "4e", 0.3462, 0.1647, 0.0513], ["Au", "4e", 0.2839, 0.0941, 0.7512], ["N", "2a", 0, 0, 0]], "relaxed_in": "r²SCAN", "starting_structure": "a calculated one from the Alexandria database"}, "ground_state": {"method": "r²SCAN", "program": "dft", "energy_above_hull_meV_per_atom": 0, "magnetic_order": "none"}, "notes_on_the_results": {"notes": ["The plasma frequency is 2.58 eV along b, 2.56 at 13° from c and 2.28 at 13° from the normal to the bc plane, with a root mean square of 2.48. On their own k-mesh, these sums have 0.43 states per eV and atom at the Fermi level.", "The resistivity times λ is 31.1 × 10⁻¹⁶ Ω m² along b, 31.4 at 16° from c and 38.8 at 16° from the normal to the bc plane, with a harmonic mean of 33.4."]}, "run_times": {"this_property": ["r²SCAN single point with band energies, 7 runs (18 atoms, 96 k-points): from 19 s (bands at 53 k-points) to 79 s (bands at 885 k-points) on 16 vCPUs, summing to 5.1 min.", "BoltzTraP2, band interpolation and Boltzmann transport, 4 runs (18 atoms, 8 bands): from 2 s (53 irreducible k-points) to 5 s (885 irreducible k-points) on 4 vCPUs (Intel Xeon), summing to 11 s.", "Together these used 83 vCPU-minutes."]}}